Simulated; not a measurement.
{"formula": "C10H6Cl6CoN2", "space_group": "P-4b2", "property": "lattice thermal conductivity", "of": {"temperature_K": 600}, "method": {"name": "the phonons' Boltzmann equation by relaxation times, with three-phonon and isotope scattering but none by spins, and wave-like tunnelling between branches, on forces from r²SCAN+rVV10", "program": "The DFT code and phono3py 4.13, with our own scripts for the force constants", "known_error": "In our tests near 300 K, some in PBEsol, crystals that were too anharmonic for this method or had imaginary modes came out at 0.3 to 4 times the measured value."}, "notes": ["Hydrogen's zero-point motion is large, and its effect on the force constants is left out. An element's sites are numbered in the order in which the structure lists them.", "Wavevectors q are in the reciprocal axes of the conventional cell.", "The remaining notes are on the crystal's structure and ground state.", "Without a U, the gap in r²SCAN+rVV10 of a compound with moments on an open d shell can be several times too narrow.", "r²SCAN+rVV10 can choose the wrong magnetic order, or give one to a crystal that really has none."], "caution": "Some of these results are doubtful; see the notes after them.", "values": {"conductivity_W_per_m_K": null}, "structure": {"cell": {"a": 13.591, "c": 3.597}, "sites": [["Co", "2c", 0, 0.5, 0], ["C", "4g", 0.243, 0.743, 0], ["C", "8i", 0.0901, 0.296, 0.1025], ["C", "8i", 0.1614, 0.223, 0.1103], ["N", "4g", 0.3882, 0.8882, 0], ["H", "4g", 0.1867, 0.6867, 0], ["H", "8i", 0.015, 0.281, 0.1841], ["Cl", "4h", 0.0861, 0.5861, 0.5], ["Cl", "8i", 0.1066, 0.87, 0.7389]], "relaxed_in": "r²SCAN+rVV10", "starting_structure": "a measured one from the Crystallography Open Database"}, "ground_state": {"method": "r²SCAN+rVV10", "program": "dft", "energy_above_hull_meV_per_atom": 232, "magnetic_order": "antiferromagnetic"}, "notes_on_the_results": {"notes": ["The conductivity isn't settled, since the fitted force constants give imaginary phonons, among them one of 7i cm⁻¹ at q = (1/4, 1/4, 0) (in the Brillouin zone of P-4b2), with 50% of its kinetic energy on Cl (32% on Cl2 and 18% on Cl1), 26% on C (11% on C2 and 10% on C3) and 15% on Co, which may be the fit's error or a real instability.", "With the imaginary modes simply left out, phono3py gives 0.73 W/(m K) at 600 K, as a mean over directions, with principal values from 0.67 to 0.84. That is by relaxation times and tunnelling, and without four-phonon scattering. It may be far off, and counts as no value. In our test in DFT, five real crystals with modes of up to 110i cm⁻¹ came out at 0.3 to 1.9 times their measured conductivities.", "The forces are those of the antiferromagnetic state that was calculated, at 0 K. Its spins then have less symmetry than the crystal, so the fit averages the force constants over their domains, and misses the harmonic forces by 1.9%. Heat that the spins carry is left out, and so is their scattering of phonons. That scattering would lower the lattice's part, above all where the spins are disordered. In our test at 300 K, MnF₂, MnO and MnTe, and NiO and Fe₂O₃ with a U, came out at 0.7 to 1.4 times their measured conductivities, but Cr₂O₃ at 3.4 times.", "In its harmonic spectrum, by frozen waves, a mode at Γ or on the zone's boundary is too soft, beside the calculation's noise, to be sure of its frequency or that it's real.", "The remaining notes are on the crystal's structure and ground state.", "In its magnetic order, a distortion strains the crystal by up to 0.3% and shifts atoms by up to 0.03 Å, which is averaged out in the structure that is given."]}, "run_times": {"this_property": ["Drawing of randomly displaced supercells: 9 s on 4 vCPUs (Intel Xeon).", "r²SCAN+rVV10 single point, 21 runs (spin-polarised): from 1.9 min (400 atoms, 1 k-point) to 22 min (400 atoms, 4 k-points) on 16 vCPUs, summing to 2.7 h.", "r²SCAN+rVV10 single point (400 atoms, 4 k-points, spin-polarised): 4.2 min on 32 vCPUs (AMD EPYC).", "PBEsol+U single point, 2 runs (100 atoms, 10 k-points, spin-polarised): 24 to 33 s each on 16 vCPUs (AMD EPYC).", "PBEsol+U search for the lowest filling of the orbitals (100 atoms, 4 k-points, spin-polarised, light settings): 3.1 min on 16 vCPUs (AMD EPYC).", "PBEsol+U relaxation, 2 runs (100 atoms, spin-polarised): 84 s (45 k-points, 2 steps) and 95 s (10 k-points, 10 steps) on 16 vCPUs (AMD EPYC).", "PBEsol+U single point with band energies, 2 runs (100 atoms, 45 k-points, spin-polarised): 2.3 min (bands at 23 k-points) and 3.3 min (bands at 15 k-points) on 16 vCPUs.", "PBEsol+U DFPT permittivity and Born charges with their ground state (100 atoms, 10 k-points, 12-point k-mesh for the field's response in a reduced basis, spin-polarised): 21 min on 32 vCPUs (Intel Xeon).", "phono3py, harmonic phonons, after a fit of force constants to given forces (50 atoms, 81 q-points): 5.5 min on 16 vCPUs (AMD EPYC).", "phono3py, phonon Boltzmann transport by relaxation times with three-phonon scattering, after a fit of force constants to given forces (50 atoms, 81 q-points): 8.3 min on 16 vCPUs (AMD EPYC).", "Together these used 64 vCPU-hours."]}}